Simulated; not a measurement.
{"formula": "Na3WO3F3", "space_group": "R3", "property": "spin–orbit splittings at the band edges", "method": {"name": "r²SCAN with spin–orbit coupling", "program": "dft", "known_error": "In our tests on 11 semiconductors with no atom heavier than tellurium, r²SCAN's split-off energies were typically 5% under the measured ones (in Carrier and Wei, arXiv:cond-mat/0403409), while its gaps are usually too narrow, and its spin splittings have had only one test against measurement (Sakano et al., arXiv:1205.3005)."}, "notes": ["The bands, and so the gap, were made self-consistent with spin–orbit coupling, with no atom moved.", "Coordinates of k are in the reciprocal axes of the conventional cell.", "The remaining notes are on the crystal's structure and ground state.", "In a wide-gap oxide of Ti, V, Nb, Ta, Mo or W, the gap in r²SCAN is typically 0 to 15% below the measured edge of absorption, by our tests."], "values": {"r²SCAN_gap_without_the_coupling_eV": 5.04, "r²SCAN_gap_with_the_coupling_eV": 4.96, "valence_top_at": "near k = (0.33, 0.33, 0.5)", "conduction_bottom_at": "zone-boundary point k = (0, 0, 1.5)", "valence_spin_splitting_meV": 5, "conduction_spin_splitting_meV": 0, "conduction_spin_splitting_coefficient_α_eV_Å": "under 0.05"}, "structure": {"cell": {"a": 5.591, "c": 14.602}, "sites": [["Na", "3a", 0, 0, 0], ["Na", "3a", 0, 0, 0.2141], ["Na", "3a", 0, 0, 0.4977], ["W", "3a", 0, 0, 0.7244], ["O", "9b", 0.0277, 0.405, 0.443], ["F", "9b", 0.0822, 0.6925, 0.2893]], "relaxed_in": "r²SCAN", "starting_structure": "a calculated one, made by putting other elements into a structure from the Materials Project or the Crystallography Open Database and relaxing it with the learned potential PET-OMat"}, "ground_state": {"method": "r²SCAN", "program": "dft", "energy_above_hull_meV_per_atom": 0, "magnetic_order": "none"}, "notes_on_the_results": {"notes": ["Without the coupling, the conduction edge at the zone-boundary point k = (0, 0, 1.5) has three levels within 653 meV. With it, the second pair of levels there lies 668 meV higher than the first, and the third 908 meV higher. The closest fit to one threefold level has a split-off energy of 489 meV. That doesn't count as a value, since levels so far apart may be unrelated, and fit by chance.", "Without the coupling, the valence edge isn't a threefold level that lies clear of the other bands, so it gets no split-off energy.", "Spins at the valence edge: the band's two branches lie 4.6 meV apart. The edge is a valley away from the k-points at which time reversal makes them meet, so it has no linear coefficient.", "Spins at the conduction edge: the band's two branches lie within 1 meV of each other. Near the zone-boundary point k = (0, 0, 1.5) they have no splitting that is linear in k, or one with a coefficient under 0.05 eV Å. The fit gives about 0.045, which is too small to be resolved here."]}, "run_times": {"this_property": ["r²SCAN+SOC single point with band energies (10 atoms, 4×4×4 k-mesh, with a search for the band edges over many further k-points): 7 s on 16 vCPUs (AMD EPYC)."]}}